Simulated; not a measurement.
{"step": "CH2CH2NH2* → CHCH2NH2* + H*", "face": "CoSi₂(110)", "about": "Part of a network of reactions for the thermal atomic layer deposition of CoSi2 on itself. The slab was cut from the crystal at rev-vdW-DF2's lattice (a = 5.349 Å), and is 7.6 Å thick, with its lowest 60% of atoms held and Co and Si outermost. In rev-vdW-DF2 its surface energy is 16% above that of the lowest face that was tried, (111), at chemical potentials midway between those of the film's equilibria with its two neighbouring solids. In rev-vdW-DF2's tests of this slab with Cl, CO and an adatom, a finer k-mesh than the energies' moved an energy of adsorption by up to 0.03 eV (1.8%), a wider cell (where the site was the same) by 0.02 eV (1.3%), and more held layers by 0.03 eV (1.8%), where the percentages are of those energies' mean size.", "method": "Plane-wave PAW DFT in our DFT code. rev-vdW-DF2 made the structures and vibrations, from starts that learned potentials proposed, and r²SCAN+rVV10, optB88-vdW and RPBE are single points on those structures. optB88-vdW is close kin to rev-vdW-DF2, so their agreement shows little, and RPBE has no dispersion, so it binds large fragments too weakly. A star marks what is adsorbed. Each fragment is alone in its cell on a clean face, where a film that grows is crowded and rough. Energies are electronic, with no zero-point energy unless they say so. The slab is Co30Si60, with its lowest 54 atoms held, in a cell of 1.21 nm² by 25 Å, with a dipole correction. Its k-mesh is 2×2 shifted for structures and 3×3 shifted for energies, which are extrapolated from a Gaussian smearing of 0.2 eV. Each energy had a search for lower electronic states. rev-vdW-DF2's also tested for a magnet, and the other methods have spin only where it found one. Wavenumbers are with the slab held still, so by the reduced mass the stretch of a bond to one of its atoms is too low, by up to about half where that atom is much the lighter. Reactants and products are each at their lowest found, and apart, from runs that aren't among those timed here. Atoms count as bonded within 1.22 times the sum of their covalent radii plus 0.1 Å, and hollows of different stacking aren't told apart.", "search": "The learned potential PET-MAD began 18 scans and 40 guesses with the bonds half made, and refined the lowest, which it also tried at 24 other places. Another learned potential climbed from 32 copies of the lowest tops. DFT tried 2 of the lowest paths, and a lower one may exist. Moves between sites and conformers are taken to be faster than the step. One calculator jumped between all these structures, which is the likely cause of any warning on its trajectory's energy.", "known_errors": ["Against 15 barriers of small molecules on Ru, Rh, Ir and NiAl, derived from measurements (three are those of functionals that match molecular beams, one of them RPBE), the mean absolute error was 0.41 eV (46% of the mean size) in rev-vdW-DF2, 0.50 (55%) in r²SCAN+rVV10, 0.35 (39%) in optB88-vdW and 0.16 (18%) in RPBE. On average rev-vdW-DF2 put the 7 from the gas 0.56 eV (77%) too low, the 5 splittings on the surface 0.29 eV (31%) too low and the 3 recombinations 0.28 eV (22%) too high. In rev-vdW-DF2, 29 differences between them of over 0.2 eV (0.87 on average) were 58% off, and 86% had the right sign. So rev-vdW-DF2 missed our pass mark (0.2 eV and 25%, with differences under 50% off and 85% right in sign). RPBE met it. Trends between faces are barely tested. No measured case had a halogen, a precursor or a large ligand, or was on Mo or a silicide.", "A random 162 steps were searched again on PET-MAD alone, about three times as hard and from another seed. In rev-vdW-DF2 its top was over 0.1 eV lower (about 14% of a typical barrier) in 24, and that much higher in 11. Only 10 of the lower ones were converged saddles that lead to the products, and those were at most 0.5 eV lower.", "As a test of the program alone, VASP made r²SCAN+rVV10 single points on the same structures for 1099 steps of smaller fragments without spin. Its barriers differed from our DFT code's by a mean 0.004 eV (0.6% of their mean size), and by at most 0.03."], "outcome": "The top is a saddle that was converged on DFT's forces, with a negative curvature along its mode. DFT relaxations from its two sides gave the structures before and after it. Those could stop at 0.05 eV/Å, so either may be a shelf and no true minimum.", "top_above_the_reactants_eV": {"rev-vdW-DF2": 0.85, "r²SCAN+rVV10": 0.83, "optB88-vdW": 0.95, "RPBE": 0.96, "range": "0.13 eV, 14% of their mean size (0.12 eV without RPBE)"}, "reaction_energy_eV": {"rev-vdW-DF2": 0.16, "r²SCAN+rVV10": 0.05, "optB88-vdW": 0.22, "RPBE": 0.31, "range": "0.26 eV, 141% of their mean size (0.17 eV without RPBE)", "signs": "agree"}, "rates": {"about": "By transition-state theory, at kT/h over the highest in free energy of the top and the two sides, with no tunnelling, diffusion or count of equivalent paths. Where two fragments meet, a constant is per site, and is to be multiplied by both coverages. The adsorbate's atoms vibrate harmonically on a rigid slab, with imaginary modes and those under 50 cm⁻¹ raised to that, which understates the entropy of what is loosely bound.", "°C": [200, 300, 400], "forward": {"rev-vdW-DF2_zero_point_change_to_the_top_eV": -0.15, "rev-vdW-DF2_prefactor_over_the_top_at_300_°C_per_s": "6.0e+12", "log10_rate_constant_per_s": {"rev-vdW-DF2": [5.2, 6.6, 7.6], "r²SCAN+rVV10": [5.4, 6.7, 7.7], "optB88-vdW": [4.1, 5.7, 6.8], "RPBE": [4.1, 5.6, 6.8], "range": [1.3, 1.1, 0.9], "range_without_RPBE": [1.3, 1.0, 0.9]}}, "backward": {"rev-vdW-DF2_zero_point_change_to_the_top_eV": -0.02, "rev-vdW-DF2_prefactor_over_the_top_at_300_°C_per_s": "1.5e+13", "log10_rate_constant_per_s": {"rev-vdW-DF2": [6.0, 7.3, 8.3], "r²SCAN+rVV10": [5.0, 6.5, 7.5], "optB88-vdW": [5.6, 6.9, 7.9], "RPBE": [6.4, 7.7, 8.5], "range": [1.4, 1.2, 1.0], "range_without_RPBE": [1.0, 0.8, 0.8]}}}, "in_rev-vdW-DF2": {"apart": {"CH2CH2NH2*": "C to 1 Si; N to 1 Co", "CHCH2NH2*": "C to 2 Si; N to 1 Co", "H*": "H to 1 Co and 1 Si"}, "along_the_path": {"before": {"eV_against_the_top_on_the_structures_mesh": -0.85, "parting_C1–H3_Å": 1.1, "bonded": "C to 1 Si; N to 1 Co"}, "top": {"eV_against_the_top_on_the_structures_mesh": 0.0, "parting_C1–H3_Å": 1.79, "bonded": "C to 1 Co and 1 Si; H to 1 Co; N to 1 Co"}, "after": {"eV_against_the_top_on_the_structures_mesh": -0.28, "parting_C1–H3_Å": 2.87, "bonded": "C to 1 Co and 1 Si; H to 1 Co and 1 Si; N to 1 Co"}}, "at_the_top": {"bonds_to_the_slab_Å": {"C1–Si(s)": [1.87], "C1–Co(s)": [2.11], "H3–Co(s)": [1.5], "N7–Co(s)": [2.08]}, "own_bonds_Å": {"C1–H2": 1.09, "C1–C4": 1.53, "C4–H5": 1.1, "C4–H6": 1.1, "C4–N7": 1.5, "N7–H8": 1.03, "N7–H9": 1.03}, "bader_charge_e": -0.74, "bader_charges_e": {"C1": -0.8, "H2": 0.04, "H3": -0.09, "C4": 0.3, "H5": 0.03, "H6": 0.01, "N7": -0.97, "H8": 0.37, "H9": 0.37}, "work_function_eV": {"clean": 5.09, "with_it": 4.22}, "d_band_centre_of_the_bonded_atoms_when_clean_eV": -1.17, "largest_move_of_a_slab_atom_Å": 0.14, "wavenumbers_cm-1": "657i 123 157 197 324 341 474 511 573 650 863 892 921 973 1056 1147 1190 1272 1336 1427 1574 1912 2934 2977 3039 3334 3407", "structure_Å": "C1 0.00 0.00 1.57; H2 -0.59 -0.82 2.00; H3 1.54 -0.90 1.61; C4 0.36 1.09 2.58; H5 1.45 1.15 2.74; H6 -0.11 0.87 3.56; N7 -0.07 2.46 2.12; H8 0.43 3.17 2.66; H9 -1.07 2.58 2.33; Co(s) 1.41 -0.63 0.14; Si(s) -0.48 0.71 -0.09; Co(s) 0.15 2.92 0.11"}}, "run_times": ["a search for a fragment's poses with the learned potential PET-MAD (99 atoms): 725 s on 16 vCPUs (AMD EPYC).", "a search for a step's saddles with the learned potential PET-MAD (99 atoms): 1,175 s on 16 vCPUs (Intel Xeon).", "rev-vdW-DF2 search for a saddle and its ends in our DFT code, with the learned potential PET-MAD choosing the steps (99 atoms): 691 s on 16 vCPUs (AMD EPYC).", "rev-vdW-DF2 relaxation of a slab in our DFT code (90 atoms): 25 s on 16 vCPUs (AMD EPYC).", "rev-vdW-DF2 single point on a slab in our DFT code, with a search for lower electronic states, 3 runs (90 to 99 atoms): 59 to 524 s each on 16 vCPUs (AMD EPYC, Intel Xeon).", "r²SCAN+rVV10 single point on a slab in our DFT code, with a search for lower electronic states, 2 runs (90 to 99 atoms): 132 to 750 s each on 16 vCPUs (AMD EPYC, Intel Xeon).", "optB88-vdW single point on a slab in our DFT code, with a search for lower electronic states, 2 runs (90 to 99 atoms): 63 to 154 s each on 16 vCPUs (AMD EPYC, Intel Xeon).", "RPBE single point on a slab in our DFT code, with a search for lower electronic states, 2 runs (90 to 99 atoms): 38 to 53 s each on 16 vCPUs (AMD EPYC).", "searches for saddles and their ends with a learned potential, and not DFT (99 atoms): 12 s on one shared H100.", "rev-vdW-DF2 force constants of an adsorbate by finite differences in our DFT code, 2 runs (99 atoms): 432 to 791 s each on 16 vCPUs (AMD EPYC)."]}